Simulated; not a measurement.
{"formula": "CuZnPdF6", "space_group": "P-31c", "property": "effective masses", "method": {"name": "r²SCAN without spin–orbit coupling or phonons, as the bare bands' conductivity masses, averaged over each edge's carriers at 300 K", "program": "The DFT code and BoltzTraP2 26.3.1", "known_error": "We have no test on magnets or on bands as narrow as its electrons', whose masses depend strongly on the functional, and whose real carriers often hop as small polarons."}, "notes": ["A carrier's mass is the harmonic mean over directions.", "The distance to the next band is the least at one k-point, among the states within 0.1 eV of the edge.", "The masses are averaged over magnetic domains.", "A density-of-states mass is that of one band with both spins which would hold as many carriers.", "The moments are held in their order, which a real crystal may have lost at 300 K. Another order, even of nearly the same energy, can halve or double a heavy mass.", "Coordinates of k are in the reciprocal axes of the conventional cell.", "The remaining notes are on the crystal's structure and ground state.", "r²SCAN can choose the wrong magnetic order, or give one to a crystal that really has none."], "caution": "Some of these results are doubtful; see the notes after them.", "structure": {"cell": {"a": 5.237, "c": 9.222}, "sites": [["Cu", "2c", "1/3", "2/3", 0.25], ["Zn", "2d", "2/3", "1/3", 0.25], ["Pd", "2b", 0, 0, 0], ["F", "12i", 0.002, 0.3471, 0.1334]], "relaxed_in": "r²SCAN", "starting_structure": "a calculated one from the Alexandria database"}, "values": {"electron_mass_mₑ": 6.5, "electron_masses_by_direction_mₑ": {"in the ab plane": 6.9, "along c": 5.8}, "electron_density_of_states_mass_mₑ": 5.6, "effective_density_of_conduction_states_at_300_K_per_cm3": 3.4e+20, "conduction_bottom_at": "near k = (0.41, −0.2, 0.47)", "distance_to_the_next_conduction_band_of_its_spin_eV": 0.02, "distance_to_the_conduction_bottom_of_the_other_spin_eV": 0.31, "hole_mass_mₑ": 3.0, "hole_masses_by_direction_mₑ": {"in the ab plane": 3.2, "along c": 2.6}, "hole_density_of_states_mass_mₑ": 2.1, "effective_density_of_valence_states_at_300_K_per_cm3": 7.4e+19, "valence_top_at": "Γ", "distance_to_the_next_valence_band_of_its_spin_eV": 0.15, "distance_to_the_valence_top_of_the_other_spin_eV": 0.84}, "ground_state": {"method": "r²SCAN", "program": "dft", "energy_above_hull_meV_per_atom": 34, "magnetic_order": "ferrimagnetic", "kind_of_order_is_decided_in_this_method": false}, "notes_on_the_results": {"notes": ["HSE06 puts the conduction bottom at M, so the electrons' masses may differ from these.", "The gap of these bands, 0.69 eV, is well under HSE06's, 3.22, but HSE06 can overstate the gaps of such compounds, so either may be the nearer.", "The remaining notes are on the crystal's structure and ground state.", "The magnetic order is undecided, since the lowest states are too close to rank with confidence.", "A distortion to a lower symmetry strains the crystal by up to 2.9% and shifts atoms by up to 0.07 Å, which is averaged out in the structure that is given.", "Without a U, the gap in r²SCAN of a compound with moments on an open d shell can be several times too narrow."]}, "run_times": {"this_property": ["r²SCAN single point with band energies, 6 runs (18 atoms, 160 k-points, spin-polarised): from 16 s (bands at 12 k-points) to 50 s (bands at 320 k-points) on 16 vCPUs (AMD EPYC), summing to 3.7 min.", "BoltzTraP2, band interpolation and Boltzmann transport (18 atoms, 6 bands, 434 irreducible k-points): 37 s on 4 vCPUs (AMD EPYC).", "Together these used 62 vCPU-minutes."]}}